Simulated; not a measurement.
{"formula": "Y2PdTe3", "space_group": "Pnma", "property": "refractive index and optical absorption", "method": {"name": "r²SCAN+rVV10 by independent particles, moved to HSE06's gap, without excitons, local fields, phonons or spin–orbit coupling", "program": "dft", "known_error": "In our tests on 54 crystals with direct gaps over 1.2 eV, it missed the refractive index measured below the gap by 3% on average, while Abbe numbers were about a quarter too high, and absorption near the edge was often only half the measured."}, "notes": ["If p, d or f levels of Te form a band edge, spin–orbit coupling mixes them, which can brighten a weak or forbidden transition, though not one that parity forbids, and can shrink the spread between polarisations.", "The onsets share the error of HSE06's gap. In our tests on nine compounds of Pd, Pt or Ir without moments, none an oxide, fluoride or chloride, HSE06 missed the measured gap by 0.3 eV on average, either way.", "Coordinates of k are in the reciprocal axes of the conventional cell.", "The remaining notes are on the crystal's structure and ground state.", "Without spin–orbit coupling, a narrow gap in r²SCAN+rVV10 of a compound of Sb, Te, Hg or Tl can be too wide as well as too narrow."], "caution": "The crystal's structure or ground state is in some doubt; see the notes after the results.", "structure": {"cell": {"a": 12.385, "b": 4.303, "c": 11.941}, "sites": [["Y", "4c", 0.034, 0.25, 0.1882], ["Y", "4c", 0.2039, 0.25, 0.4843], ["Pd", "4c", 0.2934, 0.25, 0.7415], ["Te", "4c", 0.1142, 0.25, 0.9379], ["Te", "4c", 0.3074, 0.25, 0.1755], ["Te", "4c", 0.4574, 0.25, 0.8805]], "relaxed_in": "r²SCAN+rVV10", "starting_structure": "a calculated one from the Alexandria database"}, "values": {"refractive_index_at_long_wavelengths": 3.74, "electronic_permittivity": 14.0, "refractive_index_at_589_nm": 4.1, "refractive_index_at_589_nm_by_polarisation": {"along a": 4.39, "along b": 3.81, "along c": 4.07}, "birefringence_at_long_wavelengths": 0.279, "birefringence_at_589_nm": 0.578, "abbe_number": null, "onset_of_direct_absorption_at_1_per_μm_eV": 0.88, "onset_above_band_gap_eV": 0.24, "onset_of_direct_absorption_at_10_per_μm_eV": 1.43, "direct_absorption_at_589_nm_per_μm": 23, "efficiency_of_an_ideal_solar_cell_0.5_μm_thick_by_direct_absorption_percent": 18.3}, "ground_state": {"method": "r²SCAN+rVV10", "program": "dft", "energy_above_hull_meV_per_atom": 43, "magnetic_order": "none"}, "notes_on_the_results": {"notes": ["Every transition is moved up by 0.26 eV, which makes the least direct gap 0.65 eV, as in HSE06. That is also its band gap, to within 0.02 eV.", "The transition across r²SCAN+rVV10's least direct gap, at a point near k = (0, 0, 0.36), is forbidden or nearly so: its Kane energy 2|p|²/m is under 0.01 eV. The first transition at that point whose mean Kane energy is 1 eV or more lies 0.59 eV higher.", "Some polarisation reaches 1 per μm at 0.74 eV, and at 1.19 eV all of them do, a spread of 0.45 eV. By axis, it is first reached at 1.06 eV along a, 0.74 eV along b and 1.19 eV along c.", "Up to 8 eV, the mean ε₂, smoothed by 0.1 eV, has a peak of 13 at 3.7 eV.", "Light of 589 nm lies above the direct gap, so the index there is the real part of a complex one, which we haven't tested and which can change fast with the wavelength. The mean index doesn't rise from 656 nm to 486, where it is 4.11 and 4.02, so it has no Abbe number.", "Sunlight (AM1.5G) offers 61.1 mA/cm² above the band gap of 0.64 eV, of which a film 500 nm thick on a mirror, with no reflection at its front, absorbs 54.7. With only the radiative loss of a perfect absorber with that gap, a film's efficiency would be 18.3%.", "Spin–orbit coupling, which is left out, narrows the band gap by 0.06 eV, but hardly changes the least direct one.", "The remaining notes are on the crystal's structure and ground state.", "The ground state's band edges weren't searched for again with spin–orbit coupling, so its gap with that may be too wide."]}, "run_times": {"this_property": ["HSE06 single point with band energies (24 atoms, 24 k-points, bands at 6 k-points): 50 s on 32 vCPUs (AMD EPYC).", "HSE06 single point (24 atoms, 24 k-points): 39 s on 32 vCPUs (AMD EPYC).", "r²SCAN+rVV10 single point with independent-particle optics (24 atoms, 48 k-points, 350 bands, k·p interpolation between the k-points): 89 s on 16 vCPUs (AMD EPYC).", "r²SCAN+rVV10 single point with independent-particle optics (24 atoms, 48 k-points, 1 k-point for the optics, 91 empty bands): 47 s on 16 vCPUs (AMD EPYC).", "Together these used 84 vCPU-minutes."]}}